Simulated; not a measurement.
{"formula": "Li4MnSc3S8", "space_group": "R-3m", "property": "relaxed structure and formation energy", "method": {"name": "r²SCAN", "program": "dft", "known_error": "On magnetic metals in our tests, it missed measured formation enthalpies by 0.08 eV per atom and volumes by 2% on average. Its competing phases and elements may have used any of our builds. Put on one zero, their energies agreed within 0.13 meV per atom in nine of ten, but about one magnetic run in fifty ended in another state."}, "notes": ["A learned potential took the relaxation's first steps, and DFT finished it. No distortion of lower symmetry was looked for, except any that an order of spins or orbitals brings, so the crystal may be unstable against one.", "The hull is built from a list of measured and predicted phases of these elements, in the same method. Most of those were relaxed by a learned potential and then loosely by DFT, which in a few left the potential's cell as it was.", "In our tests the cohesive energies of 22 transition metals missed by 0.4 eV per atom on average, and a compound carries its elements' errors in proportion.", "The states at the Fermi level are averaged over about 0.1 eV.", "A label such as Li1 counts that element's sites, in the structure's order.", "Our list of phases has no other structure of this formula, so none was compared.", "Without a U, r²SCAN can turn an insulating sulfide or selenide with moments into a metal, as r²SCAN did GaV₄S₈ in our tests, though most such metals had no gap in HSE06 either.", "r²SCAN can give a metal moments that are too large, or that the real one lacks, and can choose the wrong order."], "caution": "Some of these results are doubtful; see the notes after them.", "values": {"formation_energy_eV_per_atom": -1.789, "energy_above_hull_meV_per_atom": 20, "cohesive_energy_eV_per_atom": 4.62, "band_gap_eV": 0.0, "states_at_fermi_level_per_eV_per_atom": 0.13, "unenhanced_sommerfeld_coefficient_mJ_per_K2_per_mol_of_atoms": 0.3, "density_g_per_cm3": 2.81, "volume_Å3_per_atom": 17.51, "magnetic_order": "ferromagnetic", "kind_of_order_is_decided_in_this_method": true, "net_moment_μB_per_formula_unit": 4.0, "dimensions_of_bonding": 3, "is_polar": false, "nearest_neighbours_Å": {"Mn–S": 2.51, "Sc–S": 2.57, "Li–S": 2.62}, "neighbours": {"Li1": "6 S at 2.69 Å [LiS₆ octahedron]", "Li2": "6 S (4 at 2.62 and 2 at 2.63 Å) [LiS₆ octahedron, angles 85 to 95°]", "Mn": "6 S at 2.51 Å [MnS₆ octahedron]", "Sc": "6 S at 2.57 Å [ScS₆ octahedron, angles 87 to 93°]", "S1": "3 Sc at 2.57 Å and 3 Li at 2.63 Å", "S2": "1 Mn at 2.51 Å, 2 Sc at 2.57 Å and 3 Li (2 at 2.62 and 1 at 2.69 Å)"}, "shortest_distances_of_other_pairs_Å": {"Li–Li": 3.65, "Mn–Sc": 3.65, "Sc–Sc": 3.65, "Li–Mn": 3.69, "Li–Sc": 3.69}, "lowest_mixture_of_other_formulas": [{"formula": "LiScS2", "space_group": "R-3m", "share_of_atoms": 0.75, "formation_energy_eV_per_atom": -2.023, "structure_is_from": "the Materials Project"}, {"formula": "LiMnS2", "space_group": "Pnnm", "share_of_atoms": 0.25, "formation_energy_eV_per_atom": -1.166, "structure_is_from": "our own calculations"}], "energy_above_that_mixture_meV_per_atom": 20}, "structure": {"cell": {"a": 7.304, "c": 18.192}, "sites": [["Li", "3a", 0, 0, 0], ["Li", "9e", 0.5, 0, 0], ["Mn", "3b", 0, 0, 0.5], ["Sc", "9d", 0.5, 0, 0.5], ["S", "6c", 0, 0, 0.247], ["S", "18h", 0.1625, 0.8375, 0.579]], "relaxed_in": "r²SCAN", "before_relaxation": {"source": "a calculated one from the Alexandria database", "space_group": "R-3m", "cell": {"a": 7.304, "c": 18.224}, "sites": [["Li", "3a", 0, 0, 0], ["Li", "9e", 0.5, 0, 0], ["Mn", "3b", 0, 0, 0.5], ["Sc", "9d", 0.5, 0, 0.5], ["S", "6c", 0, 0, 0.2473], ["S", "18h", 0.1618, 0.8382, 0.579]]}}, "notes_on_the_results": {"notes": ["Through its 6 S, Li1 shares edges with 6 Li and 6 Sc, and corners with 6 Mn. Through its 6 S, Li2 shares edges with 6 Li, 2 Mn and 4 Sc, and corners with 6 Sc. Through its 6 S, Mn shares edges with 6 Li and 6 Sc, and corners with 6 Li. Through its 6 S, Sc shares edges with 6 Li, 2 Mn and 4 Sc, and corners with 6 Li.", "The formation energy is relative to bcc Li, antiferromagnetic δ-Mn (lower in r²SCAN than its usual form), hcp Sc (ferromagnetic in r²SCAN, unlike the real metal; the moments lower that metal by about 40 meV per Sc atom) and orthorhombic S₈.", "The Mn ions lie on a symmetry axis and, by a rough count from the net moment, may have their d level partly filled. Uniform strains that split it led to no clearly lower state, but no run started from a Jahn–Teller distortion that alternates from ion to ion. So r²SCAN could have missed a gap that needs such a distortion, or an order of the orbitals or charges.", "Its Fermi level lies about 0.5 eV below a gap of about 0.7 eV, with 1 hole between them for every 16 atoms."]}, "run_times": {"relaxation_and_ground_state": ["The learned potential PET-OMat, first guess at the structure, which DFT may not use (16 atoms): 6 s on 4 vCPUs (AMD EPYC).", "r²SCAN single point, 2 runs (16 atoms, spin-polarised): 7 s (4×4×4 k-mesh, light settings) and 13 s (50 k-points) on 4 vCPUs.", "r²SCAN single point, 12 runs (spin-polarised): from 6 s (16 atoms, 4×4×4 k-mesh, light settings) to 91 s (32 atoms, 108 k-points, light settings) on 16 vCPUs, summing to 5.9 min.", "r²SCAN relaxation (16 atoms, 5×5×5 k-mesh, spin-polarised, 6 steps): 10 s on 16 vCPUs (Intel Xeon).", "r²SCAN single point with band energies, 2 runs (16 atoms, 1,024 k-points, spin-polarised): 22 s (bands at 3 k-points) and 47 s (bands at 101 k-points) on 16 vCPUs (Intel Xeon).", "Together these used 2.0 vCPU-hours."]}}